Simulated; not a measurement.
{"material": "amorphous Si₆₅Ge₂₆P₉ oxide", "family": "silicate glasses and oxynitrides", "design": {"base": "Si", "second": "Ge", "second_percent": 26, "third": "P", "third_percent": 9, "fourth": null, "fourth_percent": 0, "nitrogen": 0}, "nominal_atomic_percent": {"Ge": 8.54, "O": 67.16, "P": 2.96, "Si": 21.35}, "method": "One cell of this glass, which learned potentials quenched from the melt and DFT then relaxed. One cell's values scatter about the glass's. Springs kept the hot anions from pairing. So fast a quench leaves more disorder than a real glass has, and the composition may really crystallise or unmix. VASP then calculated the cells in r²SCAN+rVV10 at one k-point, without spin. A cell counts as relaxed if no force is over 0.15 eV/Å. A learned potential proposes how the ions follow a strain or a field, and directions in which it slides are pinned. That can leave one cell's modulus a fifth too high. The moduli are Voigt's averages, an upper bound. Neighbours are counted within 1.32 times the cation's usual distance to its three nearest anions, and their means are over the cations. The mean bond length averages each kind of bond's median. The formation energy is from the elements' crystals and molecules, whose runs had their own cutoff and k-meshes, with no correction. The electrons' responses are plain r²SCAN's. The spectrum is of independent electrons on a finer mesh, with the empty bands raised by HSE06's shift. Tauc's line is fitted where α is 30,000 to 100,000 per cm, and no gap is given where it ends well below the cells' lowest transitions. The index is at 633 nm, from ε∞ in a finite field, with that spectrum's dispersion.", "check_against_measurements": {"summary": "Against measurements on dense films and bulk glasses of oxides and oxynitrides, this method's mean error, and its root-mean-square error in a change, were: density 1% low and 5% (45 cases); Young's modulus 18% low and 21% (29 cases); index 1% high and 3% (34 cases); dielectric constant κ 3% low and 37% (76 cases); Tauc gap 13% low and 23% (31 cases, and 1 with no value). Over amorphous materials of all sorts, they were 1% high and 2% for 50 bond lengths, and 1% high and 13% for 53 coordination numbers. No formation energy or thermal conductivity was compared.", "properties": {"density": {"bar": "met", "least_change_taken_as_resolved": "12%"}, "Young's modulus": {"bar": "missed, with an error in a change of 21% (23% among films), against a bar of 11% and 64% for predicting no change", "least_change_taken_as_resolved": "26%"}, "refractive index": {"bar": "missed, with an error in a change of 4.1% among films, against a bar of 3.5% and 19% for predicting no change", "least_change_taken_as_resolved": "7%"}, "dielectric constant κ": {"bar": "missed, with an error in a change of 37% (45% among films), against a bar of 15% and 90% for predicting no change", "least_change_taken_as_resolved": "57%"}, "Tauc gap": {"bar": "missed, with an error in a change of 23%, against a bar of 9% and 39% for predicting no change", "least_change_taken_as_resolved": "26%"}, "mean bond length": {"bar": "missed, with an error in a change of 2.7% among films, against a bar of 2% and 22% for predicting no change", "least_change_taken_as_resolved": "4%"}, "mean coordination number": {"bar": "missed, with an error in a change of 13% (15% among films), against a bar of 10% and 69% for predicting no change", "least_change_taken_as_resolved": "17%"}}}, "atoms_in_the_cell": {"Ge": 9, "O": 67, "P": 2, "Si": 22}, "density_g_per_cm3": 2.658, "youngs_modulus_gpa": 61.475, "mean_coordination": 4.061, "mean_bond_length_angstrom": 1.649, "formation_energy_ev_per_atom": -2.579, "static_dielectric_constant": 4.487, "refractive_index": 1.511, "tauc_gap_ev": 5.283, "bulk_modulus_gpa": 35.074, "shear_modulus_gpa": 25.447, "electronic_dielectric_constant": 2.255, "hse06_gap_between_levels_at_gamma_ev": 5.176, "failures": [], "structure_from_the_learned_potential": {"cubic_cell_side_angstrom": 11.467, "positions_angstrom": {"Ge": [[4.466, 7.376, 3.297], [1.579, 7.489, 7.173], [5.518, 2.252, 2.481], [10.119, 2.733, 7.127], [1.355, 6.366, 4.093], [8.202, 1.067, 4.002], [10.378, 9.795, 9.915], [11.237, 7.821, 0.491], [8.965, 4.918, 0.842]], "O": [[8.607, 7.795, 7.366], [11.353, 2.919, 1.875], [9.147, 11.088, 3.758], [9.471, 7.575, 0.338], [8.736, 9.931, 10.507], [9.166, 5.902, 5.311], [10.769, 7.535, 6.347], [0.206, 3.197, 6.549], [2.37, 3.373, 5.028], [4.877, 3.608, 5.845], [3.119, 6.8, 7.654], [2.201, 9.677, 3.601], [8.953, 8.338, 4.905], [4.345, 8.42, 4.663], [5.716, 6.205, 3.475], [4.899, 0.105, 7.848], [4.913, 1.729, 0.962], [9.897, 1.021, 7.005], [5.873, 3.915, 2.148], [6.75, 9.025, 6.039], [0.897, 4.927, 3.202], [5.804, 10.725, 0.748], [8.994, 3.411, 6.002], [3.292, 10.248, 6.033], [8.941, 9.71, 1.661], [7.625, 0.898, 5.624], [10.581, 5.417, 1.358], [11.434, 10.491, 2.56], [2.247, 0.111, 7.993], [1.87, 7.924, 5.396], [2.635, 5.317, 9.846], [9.624, 5.724, 8.269], [4.28, 8.955, 11.108], [11.271, 9.498, 11.397], [0.44, 6.626, 8.147], [1.255, 9.185, 7.502], [11.445, 4.609, 9.982], [0.715, 8.07, 1.972], [5.957, 0.986, 10.117], [9.384, 2.288, 3.554], [2.387, 4.198, 7.535], [8.946, 10.163, 6.665], [11.01, 7.065, 3.982], [4.975, 8.439, 2.034], [11.352, 10.918, 9.014], [2.095, 9.69, 9.871], [6.833, 1.209, 2.94], [6.953, 8.448, 0.3], [2.249, 10.036, 1.061], [7.52, 0.395, 8.14], [1.22, 5.6, 5.697], [8.836, 4.975, 10.586], [6.035, 2.562, 7.969], [7.759, 5.712, 1.82], [4.256, 2.174, 3.666], [4.785, 4.862, 8.245], [6.964, 4.832, 6.747], [3.655, 0.034, 10.903], [9.693, 3.177, 8.752], [7.44, 4.409, 4.165], [2.867, 6.623, 3.179], [9.834, 0.756, 1.455], [8.833, 3.193, 1.148], [10.345, 8.287, 9.098], [0.825, 6.908, 10.95], [3.545, 1.344, 6.047], [1.505, 4.618, 0.614]], "P": [[9.98, 7.187, 5.085], [8.155, 8.835, 6.34]], "Si": [[2.936, 9.147, 4.938], [9.874, 10.841, 2.327], [3.797, 2.628, 5.136], [5.117, 0.507, 11.41], [5.665, 3.956, 7.227], [8.497, 8.923, 0.325], [1.242, 5.37, 10.658], [3.526, 0.066, 6.991], [8.099, 4.661, 5.61], [1.505, 4.065, 6.198], [1.277, 9.594, 2.268], [1.375, 10.357, 8.588], [0.394, 4.453, 1.77], [6.071, 1.027, 8.507], [9.925, 4.638, 9.426], [8.476, 0.256, 6.858], [10.268, 7.183, 7.946], [3.233, 5.323, 8.343], [6.697, 5.075, 2.888], [3.036, 10.021, 11.115], [5.521, 9.117, 0.687], [9.869, 2.284, 1.996]]}}, "structure_relaxed_by_dft": {"cubic_cell_side_angstrom": 11.454, "positions_angstrom": {"Ge": [[4.471, 7.375, 3.297], [1.538, 7.439, 7.1], [5.515, 2.26, 2.474], [10.114, 2.722, 7.105], [1.337, 6.446, 4.053], [8.203, 1.072, 4.011], [10.378, 9.737, 9.933], [11.228, 7.755, 0.537], [8.971, 4.937, 0.843]], "O": [[8.587, 7.76, 7.38], [11.356, 2.931, 1.897], [9.141, 11.071, 3.769], [9.454, 7.534, 0.381], [8.732, 9.892, 10.515], [9.166, 5.881, 5.31], [10.742, 7.53, 6.349], [0.183, 3.233, 6.475], [2.372, 3.438, 4.98], [4.876, 3.613, 5.828], [3.101, 6.796, 7.593], [2.242, 9.703, 3.568], [8.884, 8.313, 4.935], [4.344, 8.405, 4.677], [5.737, 6.219, 3.483], [4.893, 0.15, 7.812], [4.898, 1.711, 0.967], [9.901, 1.004, 6.968], [5.862, 3.926, 2.137], [6.709, 9.008, 6.118], [0.874, 4.978, 3.209], [5.807, 10.707, 0.718], [8.944, 3.384, 6.018], [3.299, 10.267, 6.011], [8.93, 9.692, 1.674], [7.608, 0.871, 5.626], [10.603, 5.437, 1.332], [11.424, 10.46, 2.562], [2.231, 0.089, 7.984], [1.835, 7.954, 5.325], [2.639, 5.324, 9.814], [9.612, 5.668, 8.237], [4.279, 8.918, 11.087], [11.265, 9.438, 11.42], [0.43, 6.595, 8.134], [1.243, 9.145, 7.461], [11.439, 4.599, 9.985], [0.748, 8.032, 2.014], [5.941, 1.016, 10.098], [9.404, 2.288, 3.587], [2.365, 4.209, 7.501], [8.925, 10.126, 6.686], [10.947, 7.096, 3.977], [4.964, 8.471, 2.053], [11.33, 10.861, 9.006], [2.091, 9.639, 9.836], [6.851, 1.238, 2.929], [6.941, 8.41, 0.32], [2.246, 10.004, 1.034], [7.522, 0.399, 8.144], [1.213, 5.66, 5.681], [8.835, 4.951, 10.57], [6.063, 2.582, 7.944], [7.767, 5.724, 1.829], [4.267, 2.163, 3.672], [4.772, 4.861, 8.223], [6.95, 4.867, 6.73], [3.655, 0.011, 10.866], [9.718, 3.13, 8.75], [7.438, 4.394, 4.153], [2.886, 6.605, 3.166], [9.829, 0.763, 1.476], [8.841, 3.215, 1.185], [10.314, 8.224, 9.126], [0.847, 6.898, 10.951], [3.464, 1.394, 6.055], [1.534, 4.609, 0.619]], "P": [[9.94, 7.185, 5.092], [8.12, 8.807, 6.374]], "Si": [[2.947, 9.166, 4.917], [9.865, 10.825, 2.335], [3.777, 2.652, 5.121], [5.108, 0.506, 11.383], [5.665, 3.971, 7.206], [8.484, 8.888, 0.348], [1.259, 5.359, 10.647], [3.505, 0.097, 6.977], [8.087, 4.654, 5.602], [1.489, 4.107, 6.155], [1.291, 9.582, 2.257], [1.364, 10.305, 8.559], [0.419, 4.459, 1.777], [6.073, 1.048, 8.489], [9.925, 4.603, 9.414], [8.472, 0.241, 6.859], [10.245, 7.144, 7.948], [3.224, 5.33, 8.306], [6.698, 5.078, 2.883], [3.034, 9.983, 11.077], [5.515, 9.098, 0.683], [9.874, 2.292, 2.02]]}}, "run_times": ["melt and quench on the learned potential PET-MAD-S 1.6 (with VASP's single points, to correct its pressure), 6 runs (97 to 101 atoms): 6,385 to 9,418 s each on 4 vCPUs (AMD EPYC).", "r²SCAN+rVV10 relaxation in VASP, 6 runs (97 to 101 atoms): 367 to 2,192 s each on 16 vCPUs (AMD EPYC, Intel Xeon).", "r²SCAN response to a field in VASP, 4 runs (97 to 101 atoms): 1,136 to 2,696 s each on 16 vCPUs (AMD EPYC, Intel Xeon).", "r²SCAN response to a field in VASP (again, by damped steps, as the Born charges had missed their sum rule), 2 runs (97 to 100 atoms): 1,419 to 2,078 s each on 16 vCPUs (AMD EPYC, Intel Xeon).", "r²SCAN+rVV10 force constants in VASP, 4 runs (97 to 101 atoms): 908 to 1,862 s each on 16 vCPUs (AMD EPYC, Intel Xeon).", "r²SCAN+rVV10 elastic constants in VASP, 6 runs (97 to 101 atoms): 1,171 to 2,828 s each on 16 vCPUs (AMD EPYC).", "HSE06 levels in VASP, 4 runs (97 to 101 atoms): 108 to 306 s each on 16 vCPUs (AMD EPYC).", "r²SCAN optical spectrum in VASP, 4 runs (97 to 101 atoms): 426 to 684 s each on 16 vCPUs (AMD EPYC)."]}